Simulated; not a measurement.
{"formula": "SrCa3Si4", "space_group": "Pmm2", "property": "electric field gradients and quadrupole couplings", "method": {"name": "r²SCAN", "program": "dft", "known_error": "In our tests on 74 crystals, 83 quadrupole couplings of various elements lay typically 10% from the measured ones, and within 25% four times in five, though small ones can be far off."}, "notes": ["The gradients are for atoms at rest. Vzz is the tensor's principal value of largest size. A coupling is the size of eQVzz/h, for the isotope's tabulated quadrupole moment Q (Stone, IAEA, INDC(NDS)-0833, 2021). A site's number counts its element's sites in the structure's order."], "caution": "Some of these results are doubtful; see the notes after them.", "structure": {"cell": {"a": 3.937, "b": 4.607, "c": 10.913}, "sites": [["Sr", "1a", 0, 0, 0], ["Ca", "1b", 0, 0.5, 0.4987], ["Ca", "1c", 0.5, 0, 0.7174], ["Ca", "1d", 0.5, 0.5, 0.2286], ["Si", "1a", 0, 0, 0.2967], ["Si", "1b", 0, 0.5, 0.7834], ["Si", "1c", 0.5, 0, 0.431], ["Si", "1d", 0.5, 0.5, 0.9166]], "relaxed_in": "r²SCAN", "starting_structure": "a calculated one from the Materials Project"}, "values": {"sites": {"Sr": {"Vzz_1e21_V_per_m2": -1.32, "asymmetry": 0.47, "isotope": "87Sr", "quadrupole_coupling_size_MHz": 9.77, "highest_NQR_line_MHz": 1.6}, "Ca1": {"Vzz_1e21_V_per_m2": -0.6, "asymmetry": 0.49, "Vzz_axis": "along a", "isotope": "43Ca", "quadrupole_coupling_size_MHz": 0.596, "highest_NQR_line_MHz": 0.125}, "Ca2": {"Vzz_1e21_V_per_m2": -0.65, "asymmetry": 0.45, "Vzz_axis": "along a", "isotope": "43Ca", "quadrupole_coupling_size_MHz": 0.645, "highest_NQR_line_MHz": 0.135}, "Ca3": {"Vzz_1e21_V_per_m2": -1.21, "asymmetry": 0.73, "Vzz_axis": "along a", "isotope": "43Ca", "quadrupole_coupling_size_MHz": 1.19, "highest_NQR_line_MHz": 0.241}, "Si1": {"Vzz_1e21_V_per_m2": 2.9, "asymmetry": 0.92}, "Si2": {"Vzz_1e21_V_per_m2": 3.06, "asymmetry": 0.97}, "Si3": {"Vzz_1e21_V_per_m2": 3.06, "asymmetry": 0.96}, "Si4": {"Vzz_1e21_V_per_m2": -3.79, "asymmetry": 0.56}}}, "ground_state": {"method": "r²SCAN", "program": "dft", "energy_above_hull_meV_per_atom": 10, "magnetic_order": "none"}, "notes_on_the_results": {"notes": ["At Sr, Si1, Si2, Si3 and Si4, a coarser mesh of k-points may change the gradient by up to a quarter, or by 0.04 × 10²¹ V/m² where it is small.", "Where the asymmetry is near 1, Vzz's sign and axis say little."]}, "run_times": {"this_property": ["r²SCAN single point with electric field gradients, 2 runs (8 atoms): 12 s (960 k-points) and 18 s (1,950 k-points) on 16 vCPUs (AMD EPYC)."]}}